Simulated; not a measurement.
{"formula": "BaHf(PO4)2", "space_group": "C2/m", "property": "Raman spectrum", "method": {"name": "harmonic modes at Γ, from force constants, Born charges and Raman tensors by perturbation theory in r²SCAN, with Placzek's formula for a powder's areas at 532 nm and 300 K, off resonance", "program": "The DFT code, with our own scripts for the modes, their symmetries and their areas", "known_error": "In our tests on 40 insulators, half of 110 measured Raman lines were met within 1.4%, and nine in ten within 7%; the line of largest area was the one that is measured strongest in 8 of 10 crystals (whose spectra we took from memory), and no efficiency was set against a measured one."}, "notes": ["Strongest means of largest area. Widths aren't calculated, and a narrow line may stand taller.", "Only a few kinds of bond are examined in naming a mode's motion, so it may also stretch others.", "Wavevectors q are in the reciprocal axes of the conventional cell.", "The values leave out spin–orbit coupling.", "The remaining notes are on the crystal's structure and ground state.", "The gap in r²SCAN is typically 20 to 30% too narrow, by our tests."], "caution": "Some of these results are doubtful; see the notes after them.", "values": {"lines_allowed_by_symmetry": 15, "strongest_line_cm-1": 341, "strongest_line_percent_of_area": 17, "strongest_line_efficiency_1e-9_per_cm_per_sr": 36, "total_efficiency_1e-9_per_cm_per_sr": 210, "lines": [{"frequency_cm-1": 96, "symmetry": "Bg", "area_percent_of_strongest": 17, "kinetic_energy_and_motion": "O 99%; turns PO₄ groups"}, {"frequency_cm-1": 138, "symmetry": "Ag", "area_percent_of_strongest": 58, "kinetic_energy_and_motion": "O 82%, P 18%"}, {"frequency_cm-1": 172, "symmetry": "Bg", "area_percent_of_strongest": 27, "kinetic_energy_and_motion": "O 81%, P 19%; shifts PO₄ groups"}, {"frequency_cm-1": 212, "symmetry": "Ag", "area_percent_of_strongest": 32, "kinetic_energy_and_motion": "O 74%, P 26%; shifts PO₄ groups"}, {"frequency_cm-1": 243, "symmetry": "Bg", "area_percent_of_strongest": 9, "kinetic_energy_and_motion": "O 94%; turns PO₄ groups"}, {"frequency_cm-1": 341, "symmetry": "Ag", "area_percent_of_strongest": 100, "kinetic_energy_and_motion": "O 78%, P 22%"}, {"frequency_cm-1": 414, "symmetry": "Ag", "area_percent_of_strongest": 13, "kinetic_energy_and_motion": "O 100%; bends PO₄ groups"}, {"frequency_cm-1": 456, "symmetry": "Bg", "area_percent_of_strongest": 38, "kinetic_energy_and_motion": "O 100%; bends PO₄ groups"}, {"frequency_cm-1": 545, "symmetry": "Ag", "area_percent_of_strongest": 13, "kinetic_energy_and_motion": "O 71%, P 29%; bends PO₄ groups"}, {"frequency_cm-1": 580, "symmetry": "Bg", "area_percent_of_strongest": 7, "kinetic_energy_and_motion": "O 61%, P 39%; bends PO₄ groups"}, {"frequency_cm-1": 644, "symmetry": "Ag", "area_percent_of_strongest": 9, "kinetic_energy_and_motion": "O 74%, P 26%; bends PO₄ groups"}, {"frequency_cm-1": 976, "symmetry": "Bg", "area_percent_of_strongest": 56, "kinetic_energy_and_motion": "O 64%, P 36%; stretches P–O antisymmetrically"}, {"frequency_cm-1": 1002, "symmetry": "Ag", "area_percent_of_strongest": 75, "kinetic_energy_and_motion": "O 76%, P 24%; stretches P–O"}, {"frequency_cm-1": 1052, "symmetry": "Ag", "area_percent_of_strongest": 88, "kinetic_energy_and_motion": "O 88%; stretches P–O"}, {"frequency_cm-1": 1197, "symmetry": "Ag", "area_percent_of_strongest": 38, "kinetic_energy_and_motion": "O 59%, P 41%; stretches P–O antisymmetrically"}], "optical_modes_by_where_symmetry_allows_them": {"Raman": "9Ag + 6Bg", "infrared": "7Au + 11Bu"}, "mean_electronic_permittivity": 2.83}, "structure": {"cell": {"a": 8.546, "b": 5.313, "c": 7.892, "beta": 93.46}, "sites": [["Ba", "2a", 0, 0, 0], ["Hf", "2c", 0, 0, 0.5], ["P", "4i", 0.3636, 0, 0.719], ["O", "4i", 0.2282, 0, 0.5828], ["O", "4i", 0.313, 0, 0.8991], ["O", "8j", 0.0349, 0.2637, 0.3111]], "relaxed_in": "r²SCAN", "starting_structure": "a calculated one from the Materials Project"}, "ground_state": {"method": "r²SCAN", "program": "dft", "energy_above_hull_meV_per_atom": 0, "magnetic_order": "none"}, "notes_on_the_results": {"notes": ["The line at 1052 cm⁻¹ is 88% as strong as the strongest, so a small error could make them change places.", "In the vibration at 341 cm⁻¹, with the largest move of an atom taken as 0.1 Å, the first-order changes of length include 0.00 to +0.02 Å for P–O (1.51 to 1.55 Å long, and changing most at 1.53), +0.05 Å for Hf–O (2.02 to 2.08 Å long) and −0.08 to +0.03 Å for Ba–O (2.83 to 3.18 Å long, and changing most at 2.84).", "For the three strongest lines, the sites with at least 15% of the kinetic energy are: O3 (54%), P (22%) and O2 (17%) in the Ag line at 341 cm⁻¹; O1 (51%) and O2 (30%) in the Ag line at 1052 cm⁻¹; O3 (67%) and P (24%) in the Ag line at 1002 cm⁻¹. An element's sites are numbered in the structure's order.", "Its harmonic spectrum, by frozen waves, has a mode of 34i cm⁻¹ at q = (1, 0, 1/2), so the crystal may distort at 0 K, and all of this is for the undistorted structure."]}, "run_times": {"this_property": ["r²SCAN DFPT Γ-point phonons, permittivity and Born charges with their ground state (12 atoms, 48 k-points, further k-points of its own for the field's response): 26 s on 16 vCPUs (AMD EPYC).", "r²SCAN DFPT Raman tensors and χ⁽²⁾ with their ground state (12 atoms, 18 k-points, 48-point k-mesh for the density and further k-points of its own for the field's response): 35 s on 16 vCPUs (AMD EPYC).", "Together these used 16 vCPU-minutes."]}}